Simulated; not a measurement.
{"formula": "Y3Mg3Pt2Ga", "space_group": "P-62m", "property": "orbital make-up of the electronic states", "method": {"name": "r²SCAN, with Löwdin's projections of the states", "program": "our DFT code", "known_error": "In our tests on 61 crystals, our DFT code and VASP agreed within 0.05 eV on a centre and 1 point on a share nine times in ten, but another choice of orbitals often changes a share by 10 to 60% of itself, and typically moves a centre by 0.1 eV, or by 0.3 for an early metal's d and 0.7 for a metal's p."}, "notes": ["Our DFT code projects the states on free atoms' orbitals, made orthogonal by Löwdin's method, and our own script averages over energy, so counts and shares are approximate.", "A shell's centre is the mean energy of the middle 80% of its filled states, over all its element's atoms, and its marks are the means around their 10% and 90% points. Its count includes its share of the bonds, so a formally empty shell has one too.", "Energies are from the Fermi level, and states are counted down to −12 eV, or −17 for Y 4d, Ga 4s and Ga 4p. A shell may have gaps between its marks, so its centre is a mean and needn't be a level. Weight in a distant band can pull a mark far out, and the centre too.", "Densities of states are of both spins, and are converged to about 5%, except beside narrow peaks and in dips. Those at the Fermi level are averaged over about 0.1 eV, so beside a steep edge they take in its tail.", "The rest of the states lies in shells that aren't named, such as most elements' outer s, or in no orbital, as between the atoms. Most metals' empty p shells aren't projected on, so their neighbours' counts and shares take in part of that weight.", "The d shell of Y is wide enough to take in part of the neighbours' states, so its weight in the filled states and at the Fermi level can be too high.", "These states are calculated without spin–orbit coupling, which would split Pt 5d."], "structure": {"cell": {"a": 7.397, "c": 4.107}, "sites": [["Y", "3f", 0.4177, 0, 0], ["Mg", "3g", 0.7517, 0, 0.5], ["Pt", "2d", "1/3", "2/3", 0.5], ["Ga", "1a", 0, 0, 0]], "relaxed_in": "r²SCAN", "starting_structure": "a calculated one from the Open Quantum Materials Database"}, "values": {"filled_shells": {"Y 4d": {"electrons_per_atom": 2.2, "centre_eV": -2.21, "lower_mark_eV": -4.5, "upper_mark_eV": -0.2}, "Pt 5d": {"electrons_per_atom": 9.1, "centre_eV": -3.4, "lower_mark_eV": -4.0, "upper_mark_eV": -2.6}, "Ga 4s": {"electrons_per_atom": 1.5, "centre_eV": -6.6, "lower_mark_eV": -7.9, "upper_mark_eV": -2.8}, "Ga 4p": {"electrons_per_atom": 3.4, "centre_eV": -2.13, "lower_mark_eV": -4.5, "upper_mark_eV": -0.4}}, "states_at_the_fermi_level_per_eV_per_atom": 0.73, "mean_states_per_eV_per_atom_in_ranges_from_the_fermi_level": {"−1.5 to 0 eV": 0.49, "−0.3 to 0 eV": 0.78, "0 to 0.3 eV": 0.62, "0 to 1.5 eV": 0.56}, "shares_at_the_fermi_level_percent": {"Y 4d": 49, "Ga 4p": 12, "Pt 5d": 6, "the rest": 33}, "states_at_the_fermi_level_per_eV_per_atom_of_its_element": {"Y 4d": 1.06, "Pt 5d": 0.19, "Ga 4s": 0.028, "Ga 4p": 0.8}}, "ground_state": {"method": "r²SCAN", "program": "our DFT code", "energy_above_hull_meV_per_atom": 58, "magnetic_order": "none"}, "notes_on_the_results": {"notes": ["Within 1.5 eV of the Fermi level the density of states, per eV and atom and averaged over about 0.1 eV, is highest (0.85) at −0.10 eV. It stays above half of that from −0.53 to +0.78 eV. Within 1.5 eV of the Fermi level it is lowest (0.19) at the lower end of that range."]}, "run_times": {"this_property": ["Our DFT code, r²SCAN single point with density of states (9 atoms, 324 k-points, 1,600-point k-mesh for the density of states): 15 s on 16 vCPUs (AMD EPYC)."]}}